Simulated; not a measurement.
{"formula": "BaMnSe2", "space_group": "P2_1/c", "property": "orbital make-up of the electronic states", "method": {"name": "r²SCAN+rVV10, with Löwdin's projections of the states", "program": "our DFT code", "known_error": "In our tests on 61 crystals, our DFT code and VASP agreed within 0.05 eV on a centre and 1 point on a share nine times in ten, but another choice of orbitals often changes a share by 10 to 60% of itself, and typically moves a centre by 0.1 eV, or by 0.3 for an early metal's d and 0.7 for a metal's p."}, "notes": ["Our DFT code projects the states on free atoms' orbitals, made orthogonal by Löwdin's method, and our own script averages over energy, so counts and shares are approximate.", "A shell's centre is the mean energy of the middle 80% of its filled states, over all its element's atoms, and its marks are the means around their 10% and 90% points. Its count includes its share of the bonds, so a formally empty shell has one too.", "Energies are from the valence-band top, and states are counted down to −12 eV, or −17 for Ba 5p and Se 4p. A shell may have gaps between its marks, so its centre is a mean and needn't be a level. Weight in a distant band can pull a mark far out, and the centre too.", "The shares of the highest filled and the lowest empty state are means over any states that are degenerate with them. Those within 0.3 eV can differ, since a flatter band nearby can outweigh that state.", "The rest of the states lies in shells that aren't named, such as most elements' outer s, or in no orbital, as between the atoms. Most metals' empty p shells aren't projected on, so their neighbours' counts and shares take in part of that weight.", "The empty d shell of Ba is projected on for the shares, and not for the counts.", "The d shell of Ba is wide enough to take in part of the neighbours' states, so its weight in the filled states can be too high.", "These states are calculated without spin–orbit coupling, which would split Ba 5p and Se 4p.", "The remaining notes are on the crystal's structure and ground state.", "Without a U, the gap in r²SCAN+rVV10 of a compound with moments on an open d shell can be several times too narrow.", "r²SCAN+rVV10 can choose the wrong magnetic order, or give one to a crystal that really has none."], "values": {"filled_shells": {"Ba 5p": {"electrons_per_atom": 6.0, "centre_eV": -12.61, "lower_mark_eV": -13.3, "upper_mark_eV": -11.6}, "Mn 3d": {"electrons_per_atom": 5.4, "centre_eV": -2.59, "lower_mark_eV": -3.6, "upper_mark_eV": -0.8}, "Se 4p": {"electrons_per_atom": 5.3, "centre_eV": -2.06, "lower_mark_eV": -3.8, "upper_mark_eV": -0.6}}, "shares_within_0.3_eV_of_the_valence_band_top_percent": {"Se 4p": 68, "Mn 3d": 25, "Ba 5d": 4, "the rest": 4}, "shares_within_0.3_eV_of_the_conduction_band_bottom_percent": {"Mn 3d": 48, "Ba 5d": 39, "Se 4p": 3, "the rest": 10}, "shares_of_the_highest_filled_state_percent": {"Se 4p": 70, "Mn 3d": 25, "Ba 5d": 2, "the rest": 3}, "shares_of_the_lowest_empty_state_percent": {"Ba 5d": 46, "Mn 3d": 44, "Se 4p": 2, "the rest": 8}}, "structure": {"cell": {"a": 7.527, "b": 8.22, "c": 7.559, "beta": 98.24}, "sites": [["Ba", "4e", 0.1866, 0.0783, 0.3025], ["Mn", "4e", 0.338, 0.674, 0.2777], ["Se", "4e", 0.125, 0.7287, 0.5037], ["Se", "4e", 0.4177, 0.1122, 0.7152]], "relaxed_in": "r²SCAN+rVV10", "starting_structure": "a calculated one from the Alexandria database"}, "ground_state": {"method": "r²SCAN+rVV10", "program": "our DFT code", "energy_above_hull_meV_per_atom": 41, "magnetic_order": "antiferromagnetic"}, "notes_on_the_results": {"notes": ["The highest energy at which Ba 5p holds most of the states is −12.32 eV, with no empty range between that and the next filled states."]}, "run_times": {"this_property": ["Our DFT code, r²SCAN+rVV10 single point with density of states, 2 runs (16 atoms, 48 k-points, 448-point k-mesh for the density of states, spin-polarised): 2.1 to 3.2 min each on 16 vCPUs (AMD EPYC).", "Of these, the runs added for the analysis of the shells (methods run: r²SCAN+rVV10) used 34 vCPU-minutes.", "Of these, the runs added for the analysis of the band edges (methods run: r²SCAN+rVV10) used 52 vCPU-minutes.", "A calculation may also rest on runs that weren't added for it."]}}